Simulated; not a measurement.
{"formula": "NaLi3FeH6", "space_group": "R-3m", "property": "effective masses", "method": {"name": "r²SCAN without spin–orbit coupling or phonons, as the bare bands' conductivity masses, averaged over each edge's carriers at 300 K", "program": "The DFT code and BoltzTraP2 26.3.1"}, "notes": ["A carrier's mass is the harmonic mean over directions.", "The distance to the next band is the least at one k-point, among the states within 0.1 eV of the edge.", "Coordinates of k are in the reciprocal axes of the conventional cell.", "The remaining notes are on the crystal's structure and ground state.", "The gap in r²SCAN is typically 20 to 30% too narrow, by our tests."], "caution": "Some of these results are doubtful; see the notes after them.", "structure": {"cell": {"a": 7.733, "c": 5.932}, "sites": [["Na", "3a", 0, 0, 0], ["Li", "9e", 0.5, 0, 0], ["Fe", "3b", 0, 0, 0.5], ["H", "18h", 0.0997, 0.9003, 0.6517]], "relaxed_in": "r²SCAN", "starting_structure": "a calculated one, made by putting other elements into a structure from the Materials Project or the Crystallography Open Database and relaxing it with the learned potential PET-OMat"}, "values": {"electron_mass_mₑ": 1.0, "electron_masses_by_direction_mₑ": {"in the ab plane": 1.0, "along c": 1.1}, "electron_density_of_states_mass_mₑ": 2.1, "effective_density_of_conduction_states_at_300_K_per_cm3": 7.9e+19, "conduction_bottom_at": "zone-boundary point k = (0, 1, 0.5)", "distance_to_the_next_conduction_band_eV": 0.0, "hole_mass_mₑ": 8.6, "hole_masses_by_direction_mₑ": {"in the ab plane": 10, "along c": 6.7}, "hole_density_of_states_mass_mₑ": 13, "effective_density_of_valence_states_at_300_K_per_cm3": 1.1e+21, "valence_top_at": "near k = (0, 0, 0.4)", "distance_to_the_next_valence_band_eV": 0.11}, "ground_state": {"method": "r²SCAN", "program": "dft", "energy_above_hull_meV_per_atom": 0, "magnetic_order": "none"}, "notes_on_the_results": {"notes": ["Two bands meet at the conduction bottom, to within 5 meV.", "HSE06 puts the conduction bottom at zone-boundary point k = (0.5, 0.5, 0), so the electrons' masses may differ from these.", "The gap of these bands, 1.98 eV, is well under HSE06's with spin–orbit coupling, 3.69, but HSE06 can overstate the gaps of such compounds, so either may be the nearer."], "on_the_method": {"known_error": "We have no test on bands as narrow as its holes', whose masses depend strongly on the functional, and whose real carriers often hop as small polarons."}}, "run_times": {"this_property": ["r²SCAN single point with band energies, 2 runs (11 atoms, 100 k-points): 3 s (bands at 1 k-point) and 7 s (bands at 85 k-points) on 4 vCPUs (Intel Xeon).", "r²SCAN single point with band energies, 4 runs (11 atoms, 100 k-points): from 4 s (bands at 255 k-points) to 5 s (bands at 291 k-points) on 16 vCPUs (AMD EPYC), summing to 17 s.", "BoltzTraP2, band interpolation and Boltzmann transport (11 atoms, 5 bands, 591 irreducible k-points): 14 s on 4 vCPUs (AMD EPYC).", "Together these used 6.1 vCPU-minutes."]}}